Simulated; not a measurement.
{"material": "amorphous SiO₂/largely crystalline HfO₂ with an oxide layer of 50% B and 50% Ca", "family": "dipole layers between amorphous silica and largely crystalline hafnia", "design": {"dopant": "Ca", "codopant": "B", "share": 50}, "added_cations_1e14_per_cm2": {"B": 3.63, "Ca": 3.63}, "method": "Learned potentials made this structure. NEP89 quenched the two films, and PET-MAD relaxed them, and then, with every mass set to 25 u, melted the middle of the stack at 5000 K, held it at 3200 K for 4.5 ps, cooled it to 1400 K in 9 ps and then to 100 K, and relaxed it. r²SCAN at 500 eV (PAW, Γ point, dipole correction) then relaxed it for up to 12 steps, towards 0.12 eV/Å. Atoms tagged 0 stayed where the potentials put them, and those tagged 2 moved as one body. The undoped stacks' and crystalline oxides' values were calculated beforehand in the DFT code, with the same PAW files. A threshold shift is the vacuum step of a blank, which is the same stack with a layer of HfO₂, less this stack's.", "check_against_measurements": "This method missed its check: for six elements, differences between mean shifts were 0.32 V off, where 0.25 was allowed and predicting no change gives 0.44. That supports a large change's direction, and not its size. The other quantities are unchecked. No measured shift was compared for B. No measured shift was compared for Ca.", "limits": "There is no silicon channel, gate metal or fixed charge, and the layer was put at the interface by hand. The potentials have no explicit long-range electrostatics. PET-MAD's energies favour large dipoles more than r²SCAN's do, so it probably exaggerates differences between layers. The slab's free faces can set its gap. The melt's height is fixed by an assumed volume for each oxide, which the added thickness mostly repeats.", "note": "This is one small glass. Its step scatters from glass to glass by 0.6 to 1.2 V, depending on the layer, so only the mean of many is a prediction. A state's shares are as the DFT code divides it among the atoms, and another division would give other shares.", "zero_of_the_shifts": "The blank only adds HfO₂ to HfO₂, which should shift nothing, yet its vacuum step lies 0.26 ± 0.05 V from that of the stack with no layer, for an unknown cause. So the zero of these shifts is unsure by about that much, and those from the blank were mostly more negative than the measured ones.", "threshold_shift_of_all_cells_V": {"mean": -0.657, "standard_error": 0.076, "cells": 128, "mean_from_the_stack_with_no_layer": -0.392}, "r2SCAN": {"vacuum_step_hafnia_less_silica_eV": -0.465, "slab_gap_eV": 3.894, "highest_filled_state_shares": {"O": 0.96, "Si": 0.0, "Hf": 0.04, "B": 0.0, "Ca": 0.0}, "lowest_empty_state_shares": {"O": 0.39, "Si": 0.0, "Hf": 0.61, "B": 0.0, "Ca": 0.0}, "threshold_shift_V": -1.39, "largest_force_left_eV_per_angstrom": 0.136, "dopants": {"B": {"effective_coordination_number": 3.21, "oxygen_bond_angstrom": 1.392, "share_of_its_oxygens_on_Si": 0.31, "share_of_its_oxygens_on_Hf": 0.62}, "Ca": {"effective_coordination_number": 5.36, "oxygen_bond_angstrom": 2.377, "share_of_its_oxygens_on_Si": 0.5, "share_of_its_oxygens_on_Hf": 0.55}}, "Si_O_Si_bridges": 43, "oxygens_on_one_Si": 10, "O_O_bonds": 0}, "structure_from_the_learned_potentials": {"cell_angstrom": [10.5, 10.5, 29.0], "elements": "O O O O O O O O O O Si O O Si O Si O Si Si Si O O Si O Si Si O O O O O O O O O Si Si Si Si O O O O Si Si Si Si O O O O O O Si O Si Si Si O Si Si O O O Si O O O O O O O Hf O O Hf O O O Hf Hf O Hf O Hf Hf Hf Hf O Hf O O Hf O O O Hf Hf Hf O O O O O O O O O O O O Hf Hf O Hf Hf O O O Hf O O Hf O O O O O Hf O O O O O O Hf O O Hf O O O O Hf O O B O Ca B O O Ca O B O Ca Ca B O O O", "tags": "000000101001100110010111001110000001011111110011010100101011101010111111111211222211112211212122112222211112221211221211111121212122122122112222111111111111111111", "positions_angstrom": [[5.554, 1.892, 6.451], [6.562, 4.452, 5.942], [10.26, 9.547, 7.888], [0.335, 1.472, 9.007], [4.855, 10.169, 7.815], [3.696, 0.195, 5.474], [9.404, 5.055, 11.348], [0.95, 10.071, 5.561], [1.947, 9.048, 13.125], [6.982, 8.707, 7.916], [5.445, 3.518, 6.745], [0.491, 0.779, 17.494], [4.565, 0.706, 11.78], [2.313, 3.588, 6.378], [0.058, 5.784, 8.153], [3.152, 7.628, 9.471], [2.325, 8.012, 15.493], [0.138, 5.9, 6.539], [1.889, 1.726, 8.61], [7.182, 7.813, 13.109], [4.656, 7.613, 8.72], [1.836, 7.893, 8.499], [2.35, 9.424, 14.729], [7.911, 3.661, 9.825], [2.177, 0.62, 5.934], [10.296, 10.442, 9.216], [7.243, 4.088, 12.382], [2.017, 0.661, 11.962], [0.114, 3.782, 13.557], [8.821, 9.131, 5.857], [3.919, 3.954, 6.287], [5.776, 3.847, 8.335], [0.394, 7.495, 6.189], [2.238, 0.575, 7.543], [6.264, 9.827, 5.675], [5.915, 10.322, 11.535], [7.304, 8.705, 6.302], [3.24, 1.533, 11.374], [0.99, 6.641, 9.216], [1.212, 5.515, 15.327], [8.884, 0.159, 9.981], [6.189, 5.507, 10.378], [3.06, 8.702, 10.74], [0.969, 5.063, 13.775], [7.601, 5.665, 6.385], [6.919, 4.729, 9.139], [8.642, 0.79, 11.473], [6.401, 9.199, 12.595], [7.612, 5.646, 8.007], [2.473, 6.148, 9.894], [9.173, 5.46, 5.938], [9.242, 0.076, 12.75], [2.057, 3.175, 7.926], [10.387, 9.056, 6.345], [0.721, 9.712, 10.409], [5.102, 0.3, 6.331], [6.077, 5.202, 11.964], [5.566, 8.991, 8.681], [0.429, 6.383, 12.963], [1.88, 9.552, 11.56], [8.502, 3.751, 11.33], [7.103, 7.134, 5.848], [6.167, 6.566, 12.781], [1.957, 2.213, 5.512], [9.821, 6.548, 11.789], [1.336, 4.87, 6.028], [5.812, 9.53, 10.149], [7.029, 0.987, 11.545], [2.99, 2.962, 12.072], [0.028, 7.11, 10.433], [2.999, 1.651, 9.79], [9.222, 2.345, 11.62], [3.043, 4.287, 15.978], [1.55, 4.311, 19.504], [9.631, 0.886, 15.546], [1.337, 7.188, 21.993], [1.537, 3.059, 16.213], [8.037, 1.723, 19.808], [8.336, 5.822, 23.469], [10.087, 4.523, 23.098], [4.839, 1.939, 21.996], [4.839, 5.82, 23.465], [10.166, 8.142, 19.168], [8.695, 9.786, 19.212], [1.703, 2.619, 18.133], [9.982, 4.78, 19.463], [6.585, 9.772, 23.095], [6.59, 4.526, 23.096], [7.877, 4.533, 19.329], [6.652, 10.444, 19.438], [6.585, 8.299, 21.703], [3.412, 3.785, 17.888], [1.336, 1.937, 21.997], [1.241, 7.022, 19.887], [1.336, 8.628, 23.518], [8.335, 0.57, 23.473], [4.687, 1.004, 16.231], [9.997, 0.873, 19.318], [10.085, 9.774, 23.096], [3.088, 3.049, 21.712], [10.087, 3.049, 21.71], [8.334, 8.629, 23.515], [4.84, 3.379, 23.523], [2.903, 6.17, 17.437], [0.939, 9.675, 19.578], [4.691, 7.118, 19.815], [3.176, 1.053, 17.874], [4.833, 0.57, 23.468], [10.087, 8.299, 21.706], [3.087, 8.3, 21.706], [6.259, 1.122, 15.061], [8.336, 7.187, 21.991], [3.252, 5.369, 19.322], [10.128, 2.92, 18.674], [4.836, 7.188, 21.991], [3.088, 4.523, 23.098], [1.454, 1.556, 19.918], [1.338, 5.818, 23.466], [6.157, 1.005, 17.816], [6.644, 6.273, 19.33], [1.287, 0.045, 15.273], [6.191, 8.488, 18.621], [1.15, 6.912, 16.763], [0.064, 8.452, 17.268], [8.338, 3.38, 23.523], [10.234, 5.988, 17.969], [10.084, 5.77, 21.51], [4.989, 5.207, 15.619], [8.337, 1.937, 21.998], [5.132, 1.859, 19.952], [1.336, 3.377, 23.526], [3.079, 0.521, 21.512], [5.221, 4.655, 19.48], [3.087, 5.772, 21.512], [10.082, 0.521, 21.513], [2.867, 10.348, 19.438], [4.836, 8.628, 23.519], [6.584, 0.522, 21.512], [6.423, 3.03, 18.974], [4.784, 9.641, 20.07], [1.334, 0.569, 23.47], [6.588, 5.772, 21.508], [6.59, 3.05, 21.709], [3.085, 9.775, 23.096], [3.716, 8.77, 18.238], [3.849, 9.984, 15.119], [4.813, 8.511, 19.142], [6.213, 6.144, 17.364], [4.604, 7.671, 16.391], [3.445, 4.093, 12.658], [7.409, 8.054, 14.643], [2.649, 4.816, 13.505], [0.264, 1.617, 13.654], [6.323, 3.752, 16.972], [0.256, 0.534, 16.167], [4.089, 2.666, 15.327], [7.956, 10.24, 14.709], [6.188, 3.24, 14.597], [5.857, 5.016, 16.686], [8.548, 7.458, 12.217], [8.462, 7.076, 19.88], [4.763, 4.424, 12.488]]}, "structure_after_r2SCAN": {"cell_angstrom": [10.5, 10.5, 29.0], "elements": "O O O O O O O O O O Si O O Si O Si O Si Si Si O O Si O Si Si O O O O O O O O O Si Si Si Si O O O O Si Si Si Si O O O O O O Si O Si Si Si O Si Si O O O Si O O O O O O O Hf O O Hf O O O Hf Hf O Hf O Hf Hf Hf Hf O Hf O O Hf O O O Hf Hf Hf O O O O O O O O O O O O Hf Hf O Hf Hf O O O Hf O O Hf O O O O O Hf O O O O O O Hf O O Hf O O O O Hf O O B O Ca B O O Ca O B O Ca Ca B O O O", "tags": "000000101001100110010111001110000001011111110011010100101011101010111111111211222211112211212122112222211112221211221211111121212122122122112222111111111111111111", "positions_angstrom": [[5.554, 1.892, 6.451], [6.562, 4.452, 5.942], [10.26, 9.547, 7.888], [0.335, 1.472, 9.007], [4.855, 10.169, 7.815], [3.696, 0.195, 5.474], [9.492, 5.025, 11.203], [0.95, 10.071, 5.561], [1.961, 8.676, 12.861], [6.982, 8.707, 7.916], [5.445, 3.518, 6.745], [0.842, 0.176, 17.186], [4.625, 0.683, 11.778], [2.313, 3.588, 6.378], [0.058, 5.784, 8.153], [3.152, 7.594, 9.399], [2.485, 7.586, 15.193], [0.138, 5.9, 6.539], [1.889, 1.726, 8.61], [7.075, 7.679, 13.062], [4.656, 7.613, 8.72], [1.826, 7.852, 8.442], [2.442, 8.985, 14.43], [7.907, 3.631, 9.774], [2.177, 0.62, 5.934], [10.296, 10.442, 9.216], [7.319, 4.134, 12.294], [2.091, 0.487, 11.978], [0.332, 3.687, 13.239], [8.821, 9.131, 5.857], [3.919, 3.954, 6.287], [5.776, 3.847, 8.335], [0.394, 7.495, 6.189], [2.238, 0.575, 7.543], [6.264, 9.827, 5.675], [5.966, 10.289, 11.542], [7.304, 8.705, 6.302], [3.254, 1.414, 11.36], [0.979, 6.638, 9.219], [1.515, 5.147, 15.13], [8.89, 0.14, 9.987], [6.25, 5.581, 10.33], [3.121, 8.726, 10.578], [1.125, 4.986, 13.557], [7.601, 5.665, 6.385], [6.919, 4.729, 9.139], [8.69, 0.766, 11.491], [6.45, 9.081, 12.492], [7.612, 5.646, 8.007], [2.465, 6.133, 9.866], [9.173, 5.46, 5.938], [9.338, 0.034, 12.727], [2.057, 3.175, 7.926], [10.387, 9.056, 6.345], [0.742, 9.682, 10.333], [5.102, 0.3, 6.331], [6.076, 5.154, 11.877], [5.566, 8.991, 8.681], [0.386, 6.329, 12.982], [1.901, 9.436, 11.44], [8.568, 3.737, 11.25], [7.103, 7.134, 5.848], [6.001, 6.487, 12.732], [1.957, 2.213, 5.512], [9.821, 6.497, 11.779], [1.336, 4.87, 6.028], [5.857, 9.571, 10.118], [7.072, 0.965, 11.606], [2.949, 2.835, 12.03], [0.042, 7.134, 10.451], [2.993, 1.565, 9.78], [9.233, 2.325, 11.572], [3.238, 3.85, 15.593], [1.732, 3.793, 18.957], [9.798, 0.578, 15.477], [1.494, 6.655, 21.464], [1.697, 2.558, 15.72], [8.192, 1.218, 19.294], [8.493, 5.29, 22.94], [10.244, 3.99, 22.569], [4.996, 1.406, 21.467], [4.996, 5.287, 22.936], [10.239, 7.704, 18.717], [8.811, 9.308, 18.674], [1.883, 2.084, 17.65], [10.173, 4.271, 18.886], [6.742, 9.239, 22.566], [6.746, 3.994, 22.567], [8.062, 4.01, 18.783], [6.741, 9.925, 18.912], [6.742, 7.766, 21.174], [3.627, 3.181, 17.412], [1.493, 1.404, 21.468], [1.386, 6.505, 19.225], [1.492, 8.095, 22.989], [8.492, 0.037, 22.943], [4.796, 0.594, 15.754], [10.135, 0.393, 18.854], [10.242, 9.241, 22.567], [3.244, 2.516, 21.182], [10.244, 2.516, 21.181], [8.49, 8.096, 22.986], [4.997, 2.846, 22.993], [3.316, 5.601, 17.017], [1.058, 9.149, 19.211], [4.865, 6.571, 19.298], [3.397, 0.534, 17.414], [4.99, 0.037, 22.939], [10.244, 7.766, 21.177], [3.244, 7.768, 21.177], [6.343, 0.676, 14.56], [8.493, 6.654, 21.462], [3.502, 4.771, 18.851], [10.297, 2.386, 18.142], [4.993, 6.655, 21.462], [3.245, 3.99, 22.569], [1.618, 1.05, 19.431], [1.494, 5.286, 22.937], [6.376, 0.476, 17.258], [6.821, 5.717, 18.786], [1.345, -0.409, 14.915], [6.233, 7.974, 17.98], [1.518, 6.519, 16.641], [0.229, 7.987, 16.861], [8.494, 2.847, 22.993], [10.386, 5.437, 17.39], [10.241, 5.238, 20.981], [5.192, 4.675, 15.09], [8.494, 1.404, 21.468], [5.362, 1.285, 19.406], [1.493, 2.844, 22.996], [3.236, -0.012, 20.982], [5.444, 4.09, 18.953], [3.244, 5.239, 20.982], [10.239, -0.012, 20.983], [2.974, 9.796, 18.936], [4.993, 8.095, 22.99], [6.741, -0.011, 20.982], [6.647, 2.479, 18.422], [4.909, 9.086, 19.538], [1.49, 0.036, 22.941], [6.745, 5.239, 20.979], [6.746, 2.517, 21.179], [3.242, 9.242, 22.567], [3.732, 8.181, 17.776], [3.939, 9.591, 14.688], [4.894, 7.957, 18.611], [6.507, 5.546, 16.812], [5.087, 7.234, 15.883], [3.469, 4.033, 12.355], [7.153, 7.859, 14.63], [2.743, 4.949, 13.021], [0.47, 1.576, 13.715], [6.479, 3.16, 16.417], [0.445, 0.053, 15.894], [4.169, 2.213, 14.8], [8.125, 9.953, 14.703], [6.183, 2.711, 13.941], [6.082, 4.443, 16.131], [8.482, 7.291, 12.261], [8.582, 6.576, 19.362], [4.817, 4.186, 12.122]]}, "run_times": ["melt and quench of 2 cells with the learned potential PET-MAD, 64 runs (162 atoms): 2,116 to 6,489 s each on 4 vCPUs (AMD EPYC, Intel Xeon).", "r²SCAN relaxation, 128 runs (162 atoms): 113 to 1,052 s each on 16 vCPUs (AMD EPYC, Intel Xeon).", "HSE06 single point, 4 runs (162 atoms): 430 to 796 s each on 16 vCPUs (AMD EPYC, Intel Xeon)."]}